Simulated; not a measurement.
{"formula": "ScCdSn", "space_group": "Cmmm", "property": "electric field gradients and quadrupole couplings", "method": {"name": "r²SCAN", "program": "dft", "known_error": "In our tests on 74 crystals, 83 quadrupole couplings of various elements lay typically 10% from the measured ones, and within 25% four times in five, though small ones can be far off."}, "notes": ["The gradients are for atoms at rest. Vzz is the tensor's principal value of largest size. A coupling is the size of eQVzz/h, for the isotope's tabulated quadrupole moment Q (Stone, IAEA, INDC(NDS)-0833, 2021). A site's number counts its element's sites in the structure's order.", "Spin–orbit coupling is left out, which can move the gradients at and beside Sn. In our tests it moved some heavy elements' by next to nothing, and Bi's in Bi₂Se₃ by over half."], "values": {"sites": {"Sc": {"Vzz_1e21_V_per_m2": 0.45, "asymmetry": 0.13, "Vzz_axis": "along b", "isotope": "45Sc", "quadrupole_coupling_size_MHz": 2.4, "highest_NQR_line_MHz": 0.514}, "Cd1": {"Vzz_1e21_V_per_m2": -8.78, "asymmetry": 0.35}, "Cd2": {"Vzz_1e21_V_per_m2": 4.5, "asymmetry": 0.27}, "Sn": {"Vzz_1e21_V_per_m2": 20.9, "asymmetry": 0.46}}}, "structure": {"cell": {"a": 4.324, "b": 14.389, "c": 4.264}, "sites": [["Sc", "4i", 0, 0.3399, 0], ["Cd", "2a", 0, 0, 0], ["Cd", "2c", 0.5, 0, 0.5], ["Sn", "4j", 0, 0.1677, 0.5]], "relaxed_in": "r²SCAN", "starting_structure": "a calculated one from the Open Quantum Materials Database"}, "ground_state": {"method": "r²SCAN", "program": "dft", "energy_above_hull_meV_per_atom": 26, "magnetic_order": "none"}, "notes_on_the_results": {"notes": ["At Cd1, Cd2 and Sn, a coarser mesh of k-points may change the gradient by up to a quarter, or by 0.04 × 10²¹ V/m² where it is small."]}, "run_times": {"this_property": ["r²SCAN single point with electric field gradients, 2 runs (6 atoms): 11 s (1,536 k-points) and 21 s (2,940 k-points) on 16 vCPUs (Intel Xeon)."]}}